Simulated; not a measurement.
{"formula": "Rh3IrZn", "space_group": "C2/m", "property": "Mössbauer parameters", "of": {"nucleus": "193Ir"}, "method": {"name": "r²SCAN", "program": "dft", "known_error": "These runs use the DFT code's usual PAW data, as the ground state did."}, "notes": ["The hyperfine field rests on the calculated magnetic order, leaves out its orbital and dipolar parts, which can be as large, and isn't given as a value. It has hardly been tested at this nucleus, and may be several times off.", "Spin–orbit coupling is left out, which can move the gradients at and beside Ir. In our tests it moved some heavy elements' by next to nothing, and Bi's in Bi₂Se₃ by over half.", "The gradients are those of the magnetic state, whose order, uneven filling of the orbitals or slight distortion can give a site a gradient or an asymmetry that the structure's symmetry forbids."], "caution": "The crystal's structure or ground state is in some doubt; see the notes after the results.", "values": {"sites": {"Ir": {"isomer_shift_mm_per_s": 0.57, "quadrupole_splitting_mm_per_s": -0.94, "Vzz_1e21_V_per_m2": -5.84, "asymmetry": 0.54, "Vzz_axis": "towards a neighbouring Zn", "contact_hyperfine_field_T": null}}}, "structure": {"cell": {"a": 16.369, "b": 2.716, "c": 6.417, "beta": 104.74}, "sites": [["Rh", "4i", 0.0153, 0, 0.2162], ["Rh", "4i", 0.1837, 0, 0.3855], ["Rh", "4i", 0.2147, 0, 0.8182], ["Ir", "4i", 0.4164, 0, 0.4237], ["Zn", "4i", 0.3834, 0, 0.9789]], "relaxed_in": "r²SCAN", "starting_structure": "a calculated one from the Alexandria database"}, "ground_state": {"method": "r²SCAN", "program": "dft", "energy_above_hull_meV_per_atom": 80, "magnetic_order": "ferromagnetic", "kind_of_order_is_decided_in_this_method": false}, "notes_on_the_results": {"notes": ["The parameters are for atoms at rest. Velocities are for the γ ray of 73 keV. The splitting has the sign of eQVzz, for the ground level's tabulated quadrupole moment Q of +751 mb (Stone, IAEA, INDC(NDS)-0833, 2021).", "At Ir the calculation gives a contact hyperfine field of −1.2 T, counted as positive along the crystal's net spin moment.", "By Löwdin's projections in the DFT code, Ir's d orbitals hold 7.86 electrons, and dxy + dx²−y² − (dxz + dyz)/2 − dz² is −0.17, with z along the axis of Vzz. These counts move charge from anions to cations, so they compare only between sites with like neighbours, and to about 0.03 electron. A positive imbalance makes Vzz more positive, but uneven p orbitals, which aren't counted, often outweigh it.", "The isomer shift is against Ir metal, from the density at the nucleus by a straight line that is fitted to the measured shifts of 7 sites. So few sites make the known error itself unsure, and five of them are complex ions, which we calculated in salts of our own choice.", "The remaining notes are on the crystal's structure and ground state.", "The magnetic order is undecided, since the lowest states are too close to rank with confidence. DFT often gives a metal weak moments that the real one lacks, so this one's may not be real."]}, "run_times": {"this_property": ["r²SCAN single point with electric field gradients (10 atoms, 3,240 k-points, spin-polarised): 7.5 min on 16 vCPUs (Intel Xeon).", "r²SCAN single point with electric field gradients on a coarser k-mesh as a check (10 atoms, 1,620 k-points, spin-polarised): 2.2 min on 16 vCPUs (Intel Xeon).", "r²SCAN single point (10 atoms, 720 k-points, spin-polarised): 2.1 min on 16 vCPUs (Intel Xeon).", "Together these used 3.1 vCPU-hours."]}}